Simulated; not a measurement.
{"formula": "CoNi15", "space_group": "P4/mmm", "property": "relaxed structure and formation energy", "method": {"name": "r²SCAN", "program": "dft", "known_error": "On magnetic metals in our tests, it missed measured formation enthalpies by 0.08 eV per atom and volumes by 2% on average. Its competing phases and elements may have used any of our builds. Put on one zero, their energies agreed within 0.13 meV per atom in nine of ten, but about one magnetic run in fifty ended in another state."}, "notes": ["A learned potential took the relaxation's first steps, and DFT finished it. No distortion of lower symmetry was looked for, except any that an order of spins or orbitals brings, so the crystal may be unstable against one.", "The hull is built from a list of measured and predicted phases of these elements, in the same method. Most of those were relaxed by a learned potential and then loosely by DFT, which in a few left the potential's cell as it was.", "In our tests the cohesive energies of 22 transition metals missed by 0.4 eV per atom on average, and a compound carries its elements' errors in proportion.", "The states at the Fermi level are averaged over about 0.1 eV.", "A label such as Ni1 counts that element's sites, in the structure's order.", "The formation energy is relative to ferromagnetic fcc Co (lower in r²SCAN than its usual form) and ferromagnetic fcc Ni.", "r²SCAN puts the magnetic metals Cr, Fe and Co too low in energy beside many of their compounds, so one that has been made can seem unstable, most of all where that element is among its competing phases. In our tests, the formation energies of CoSb, Co₂P, Zr₂Co, HfCo₂, FeGe, FeSi and Cr₃Si lay about 0.1 to 0.2 eV per atom above measured ones, but those of Pt's alloys with Cr or Fe (CrPt₃, FePt, FePt₃ and Fe₃Pt) lay about as far below.", "r²SCAN can give a metal moments that are too large, or that the real one lacks, and can choose the wrong order."], "structure": {"cell": {"a": 4.923, "c": 6.963}, "sites": [["Co", "1a", 0, 0, 0], ["Ni", "1b", 0, 0, 0.5], ["Ni", "1c", 0.5, 0.5, 0], ["Ni", "1d", 0.5, 0.5, 0.5], ["Ni", "2e", 0, 0.5, 0.5], ["Ni", "2f", 0, 0.5, 0], ["Ni", "8r", 0.2499, 0.2499, 0.2496]], "relaxed_in": "r²SCAN", "before_relaxation": {"source": "a guess, made by putting other elements into another crystal's structure, and relaxing or resizing it with learned potentials", "space_group": "Pm-3m", "cell": {"a": 5.537}, "sites": [["Co", "1a", 0, 0, 0], ["Ni", "1b", 0.5, 0.5, 0.5], ["Ni", "3c", 0, 0.5, 0.5], ["Ni", "3d", 0.5, 0, 0], ["Ni", "8g", 0.2505, 0.2505, 0.2505]]}}, "values": {"formation_energy_eV_per_atom": 0.001, "energy_above_hull_meV_per_atom": 5, "cohesive_energy_eV_per_atom": 4.66, "band_gap_eV": 0.0, "states_at_fermi_level_per_eV_per_atom": 1.09, "unenhanced_sommerfeld_coefficient_mJ_per_K2_per_mol_of_atoms": 2.56, "density_g_per_cm3": 9.24, "volume_Å3_per_atom": 10.55, "magnetic_order": "ferromagnetic", "kind_of_order_is_decided_in_this_method": true, "net_moment_μB_per_formula_unit": 12.77, "dimensions_of_bonding": 3, "is_polar": false, "nearest_neighbours_Å": {"Co–Ni": 2.46, "Ni–Ni": 2.46}, "neighbours": {"Co": "12 Ni at 2.46 Å [cuboctahedron]", "Ni1, Ni2, Ni3 and Ni4": "12 Ni at 2.46 Å [cuboctahedron]", "Ni5": "10 Ni at 2.46 Å and 2 Co at 2.46 Å [cuboctahedron]", "Ni6": "1 Co at 2.46 Å and 11 Ni at 2.46 Å [cuboctahedron]"}, "lowest_mixture_of_other_formulas": [{"formula": "CoNi8", "space_group": "I4/mmm", "share_of_atoms": 0.562, "formation_energy_eV_per_atom": -0.007, "structure_is_from": "Alexandria"}, {"formula": "Ni", "share_of_atoms": 0.438}], "energy_above_that_mixture_meV_per_atom": 5}, "notes_on_the_results": {"notes": ["The crystal's relaxation began in space group Pm-3m with 16 atoms in the primitive cell, and didn't keep that symmetry.", "Another structure of this formula, one built by analogy with a form of Fe₁₅Co, in space group Pm-3m, lies 107 meV per atom above the crystal."]}, "run_times": {"relaxation_and_ground_state": ["The learned potential PET-OMat, first guess at the structure, which DFT may not use (16 atoms): 11 s on 4 vCPUs (AMD EPYC).", "r²SCAN single point, 4 runs (16 atoms): from 10 s (256 k-points, light settings) to 24 s (256 k-points, spin-polarised, light settings) on 4 vCPUs, summing to 71 s.", "r²SCAN single point, 10 runs (spin-polarised): from 21 s (32 atoms, 128 k-points, light settings) to 88 s (32 atoms, 432 k-points) on 16 vCPUs, summing to 7.8 min.", "r²SCAN relaxation, 4 runs (spin-polarised): from 14 s (16 atoms, 256 k-points, 5 steps) to 1.9 min (32 atoms, 128 k-points, 12 steps) on 16 vCPUs (AMD EPYC), summing to 4.0 min.", "r²SCAN single point (32 atoms, 128 k-points, spin-polarised, light settings): 22 s on 16 vCPUs (Intel Xeon).", "r²SCAN single point with band energies (16 atoms, 1,280 k-points, bands at 144 k-points, spin-polarised): 64 s on 16 vCPUs (AMD EPYC).", "Together these used 3.6 vCPU-hours."]}}